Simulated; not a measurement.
{"formula": "La4Pd3Au", "space_group": "Pmm2", "property": "optical response and colour of a metal", "method": {"name": "r²SCAN", "program": "dft", "known_error": "In our tests on 21 metals, its reflectance near 633 nm missed the measured one by 4 percentage points in the median, but by 19 to 28 in copper, TiN and AuAl₂, and in an earlier test by 38 in VN."}, "notes": ["The spectrum is that of independent particles, without local fields or spin–orbit coupling. The free electrons' damping isn't calculated, but taken as 0.1 eV. The transitions between bands are smeared by 0.1 eV, and their lifetimes, which would smooth peaks and dips, are left out.", "A reflectance is a flat surface's at normal incidence, and the colour is that of its mirror reflection in daylight. They and ε are means over polarisations. The film is free-standing and has that mean ε, and the sunlight is AM1.5G. The sphere is far smaller than the wavelength, and a value for a range is a mean over photon energy.", "r²SCAN misplaces the f levels of La, so the transitions from or to them are unreliable.", "The lowest plasmon is taken as the first energy at which ε₁ rises through zero with an ε₂ under 2, or under 5 if that zero is sharp. The strongest peak of energy loss can lie far higher. Over 8 eV ε₁ often grazes zero, so the plasmon can be many eV wide, and another zero could have counted. Its energy hasn't been tested against measurement."], "values": {"unscreened_plasma_energy_of_free_electrons_eV": 4.23, "least_unscreened_plasma_energy_over_polarisations_eV": 3.41, "polarisation_of_plasmon_and_onset": "along b", "lowest_plasmon_eV": 11.09, "interband_onset_eV": null, "reflectance_percent": {"450 nm": 41, "550 nm": 49, "633 nm": 49, "650 nm": 50}, "permittivity_at_633_nm": {"ε1": -0.95, "ε2": 14}, "interband_ε2": {"0.5 eV": 48, "0.75 eV": 29, "1 eV": 20, "1.25 eV": 17, "1.5 eV": 16, "2 eV": 14, "3 eV": 11, "5 eV": 6.8}, "plasmonic_quality_−ε1/ε2_at_633_nm": 0.07, "colour_CIELAB": {"L*": 75, "a*": 0, "b*": 7, "C*": 7}, "sunlight_absorbed_by_an_opaque_piece_percent": 44, "daylight_through_a_10_nm_film_percent": 34, "width_of_hyperbolic_range_eV": 0.0, "absorption_of_a_small_sphere_in_water_um2_per_um3": {"400 to 700 nm": 21, "700 to 1350 nm": 7.8}, "mean_interband_ε2_from_800_to_2500_nm": 24}, "structure": {"cell": {"a": 3.989, "b": 4.7, "c": 11.177}, "sites": [["La", "1a", 0, 0, 0], ["La", "1b", 0, 0.5, 0.2763], ["La", "1c", 0.5, 0, 0.5014], ["La", "1d", 0.5, 0.5, 0.7643], ["Pd", "1a", 0, 0, 0.7226], ["Pd", "1b", 0, 0.5, 0.548], ["Pd", "1c", 0.5, 0, 0.2241], ["Au", "1d", 0.5, 0.5, 0.05]], "relaxed_in": "r²SCAN", "starting_structure": "a calculated one from the Alexandria database"}, "ground_state": {"method": "r²SCAN", "program": "dft", "energy_above_hull_meV_per_atom": 4, "magnetic_order": "none"}, "notes_on_the_results": {"notes": ["The free electrons' plasma energy is 4.23 eV (4.2 along a, 5.0 along b and 3.4 along c). The plasmon is given for light polarised along b, where the crystal conducts best. That polarisation's ε₁ first rises through zero at 2.36 eV, but with an ε₂ of 9.9 that is too damped to count as a plasmon. The lowest zero that is sharp, or has little loss, is the plasmon at 11.09 eV.", "For light polarised along b, the ε₂ of the transitions between bands is already over 1 at 0.3 eV, the lowest energy that is looked at, so no onset is given. A clear window, in which it stays under 1 just above the plasmon, is looked for only where the plasmon lies under 5 eV.", "At 633 nm, depending on the polarisation, it reflects 51% along a, 45% along b and 53% along c, a contrast of 8 points.", "The absorption of a small sphere of it in water has no strong, clear peak between 0.5 and 5 eV, but rises to 72 μm² per μm³ by 5 eV. The sphere's plasmon needs ε₁ near −3.5 and a small ε₂.", "From 2.97 eV to 4.56 eV, ε₁ is negative for one polarisation and positive for another, and that is the widest of several such stretches. But to count as hyperbolic it has to be larger in size than ε₂ in both, and no such range is 0.05 eV wide. Within that stretch it comes nearest at 3.24 eV, where ε is −1.8 + 10i along a, 0.69 + 9.8i along b and 2.1 + 11i along c."]}, "run_times": {"this_property": ["r²SCAN single point with independent-particle optics (8 atoms, 288 k-points, 144-point k-mesh for the optics, 183 bands, k·p interpolation between the k-points): 2.5 min on 4 vCPUs (AMD EPYC)."]}}